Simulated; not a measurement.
{"formula": "Y4IrAl", "space_group": "F-43m", "property": "relaxed structure and formation energy", "method": {"name": "r²SCAN", "program": "dft", "known_error": "On alloys and other crystals with few anions or none in our tests, it missed measured formation enthalpies by 0.05 eV per atom and volumes by 1.5% on average. Its competing phases and elements may have used any of our builds. Put on one zero, their energies agreed within 0.13 meV per atom in nine of ten, but about one magnetic run in fifty ended in another state."}, "notes": ["A learned potential took the relaxation's first steps, and DFT finished it. No distortion of lower symmetry was looked for, except any that an order of spins or orbitals brings, so the crystal may be unstable against one.", "The values with spin–orbit coupling rest on a further run, with no atom moved. All the others leave it out.", "The hull is built from a list of measured and predicted phases of these elements, in the same method. Most of those were relaxed by a learned potential and then loosely by DFT, which in a few left the potential's cell as it was.", "In our tests the cohesive energies of 22 transition metals missed by 0.4 eV per atom on average, and a compound carries its elements' errors in proportion.", "The states at the Fermi level are averaged over about 0.1 eV.", "A label such as Y1 counts that element's sites, in the structure's order.", "The formation energy is relative to hcp Y (ferromagnetic in r²SCAN, unlike the real metal; the moments lower that metal by about 40 meV per Y atom), fcc Ir and fcc Al.", "Our list of phases has no other structure of this formula, so none was compared."], "structure": {"cell": {"a": 13.536}, "sites": [["Y", "16e", 0.1008, 0.1008, 0.1008], ["Y", "24f", 0.3108, 0, 0], ["Y", "24g", 0.5558, 0.25, 0.25], ["Ir", "16e", 0.891, 0.891, 0.891], ["Al", "16e", 0.3275, 0.3275, 0.3275]], "relaxed_in": "r²SCAN", "before_relaxation": {"source": "a calculated one from the Alexandria database", "space_group": "F-43m", "cell": {"a": 13.55}, "sites": [["Y", "16e", 0.1019, 0.1019, 0.1019], ["Y", "24f", 0.3114, 0, 0], ["Y", "24g", 0.5545, 0.25, 0.25], ["Ir", "16e", 0.8912, 0.8912, 0.8912], ["Al", "16e", 0.3279, 0.3279, 0.3279]]}}, "values": {"formation_energy_eV_per_atom": -0.575, "energy_above_hull_meV_per_atom": 0, "cohesive_energy_eV_per_atom": 5.11, "band_gap_eV": 0.0, "states_at_fermi_level_per_eV_per_atom": 0.64, "unenhanced_sommerfeld_coefficient_mJ_per_K2_per_mol_of_atoms": 1.51, "density_g_per_cm3": 6.16, "volume_Å3_per_atom": 25.83, "magnetic_order": "none", "formation_energy_with_spin_orbit_eV_per_atom": -0.569, "band_gap_with_spin_orbit_eV": 0.0, "states_at_fermi_level_with_spin_orbit_per_eV_per_atom": 0.64, "dimensions_of_bonding": 3, "is_polar": false, "nearest_neighbours_Å": {"Y–Ir": 2.79, "Al–Al": 2.97, "Y–Al": 3.31}, "neighbours": {"Y1": "3 Ir at 2.85 Å, 3 Al at 3.36 Å and 6 Y (3 at 3.44 and 3 at 3.56 Å)", "Y2": "2 Al at 3.31 Å, 10 Y (2 at 3.44, 4 at 3.56 and 4 at 3.62 Å) and 2 Ir at 3.44 Å", "Y3": "2 Ir at 2.79 Å (150° apart), 2 Al at 3.43 Å and 6 Y at 3.56 Å", "Ir": "9 Y (3 at 2.79, 3 at 2.85 and 3 at 3.44 Å)", "Al": "3 Al at 2.97 Å and 9 Y (3 at 3.31, 3 at 3.36 and 3 at 3.43 Å) [icosahedron]"}, "lowest_mixture_of_other_formulas": [{"formula": "Y8IrAl3", "space_group": "P6_3mc", "share_of_atoms": 0.586, "formation_energy_eV_per_atom": -0.471, "structure_is_from": "our own calculations"}, {"formula": "Y5Ir2", "space_group": "C2/c", "share_of_atoms": 0.362, "formation_energy_eV_per_atom": -0.685, "structure_is_from": "the Materials Project"}, {"formula": "Y6Ir5Al7", "space_group": "P6_3/mcm", "share_of_atoms": 0.052, "formation_energy_eV_per_atom": -0.984, "structure_is_by_analogy": true}], "energy_above_that_mixture_meV_per_atom": 0}, "notes_on_the_results": {"notes": ["The relaxed crystal is itself among the listed phases, one built by analogy with a form of Y₄IrIn.", "No lower state came from starting with parallel or opposed spins. The relaxation ended with a net 0.51 μB in its cell of 24 atoms, which counts as only a trace, so the final run had no spin."]}, "run_times": {"relaxation_and_ground_state": ["The learned potential PET-MAD, first guess at the structure, which DFT may not use (24 atoms): 11 s on 4 vCPUs (AMD EPYC).", "r²SCAN single point, 2 runs (24 atoms): 27 s (4×4×4 k-mesh, light settings) and 31 s (16 k-points, spin-polarised) on 4 vCPUs (AMD EPYC).", "r²SCAN single point, 10 runs: from 16 s (24 atoms, 6×6×6 k-mesh) to 2.5 min (24 atoms, 4×4×4 k-mesh, spin-polarised, light settings) on 16 vCPUs, summing to 8.7 min.", "r²SCAN relaxation, 2 runs (24 atoms, 4×4×4 k-mesh, spin-polarised, 5 steps): 41 to 74 s each on 16 vCPUs.", "r²SCAN single point with band energies (24 atoms, 4×4×4 k-mesh, bands at 32 k-points): 26 s on 16 vCPUs (AMD EPYC).", "r²SCAN single point with density of states (24 atoms, 3×3×3 k-mesh, 6×6×6 k-mesh for the density of states): 13 s on 16 vCPUs (AMD EPYC).", "r²SCAN+SOC single point with density of states (24 atoms, 3×3×3 k-mesh, 6×6×6 k-mesh for the density of states): 33 s on 16 vCPUs (AMD EPYC).", "Together these used 3.2 vCPU-hours."]}}